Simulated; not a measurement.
{"step": "Rh(EtCp)(cod)* → Rh(EtCp)* + cod*", "covered_by": "H*, 16 in the cell, or 10.2 a nm²", "abbreviations": {"EtCp": "ethylcyclopentadienyl, C7H9", "cod": "1,5-cyclooctadiene, C8H12"}, "face": "Rh(111)", "about": "Part of a network of reactions for the thermal atomic layer deposition of Rh on itself. The slab was cut from the crystal at rev-vdW-DF2's lattice (a = 3.811 Å), and is 6.6 Å thick, with its lowest 50% of atoms held. In rev-vdW-DF2's tests of this slab with Cl, CO and an adatom, a finer k-mesh than the energies' moved an energy of adsorption by up to 0.01 eV (0.6%), a wider cell (where the site was the same) by 0.04 eV (2.1%), and more held layers by 0.06 eV (3.0%), where the percentages are of those energies' mean size. The clean slab has no moment in rev-vdW-DF2, but r²SCAN+rVV10 has a magnetic state that is 3 meV an atom lower, which isn't used.", "method": "Plane-wave PAW DFT in our DFT code. rev-vdW-DF2 made the structures and vibrations, from starts that learned potentials proposed, and r²SCAN+rVV10, optB88-vdW and RPBE are single points on those structures. optB88-vdW is close kin to rev-vdW-DF2, so their agreement shows little. RPBE has no dispersion, so it binds large fragments too weakly, to the slab and to each other. A star marks what is adsorbed. Energies are electronic, with no zero-point energy unless they say so. PET-MAD ran with D3 dispersion. The slab is Rh100, with its lowest 50 atoms held, in a cell of 1.57 nm² by 27.5 Å, with a dipole correction. Its k-mesh is 2×2 shifted for structures and 3×3 for energies, which are extrapolated from a Gaussian smearing of 0.2 eV. Each energy had a search for lower electronic states. rev-vdW-DF2's also tested for a magnet, and the other methods have spin only where it found one. In a bond or a structure the slab's atoms are marked (s) and the layer's (l), and z is from the slab's highest atom under the layer alone. Atoms count as bonded within 1.22 times the sum of their covalent radii plus 0.1 Å, and hollows of different stacking aren't told apart. Wavenumbers are with the slab held still, so by the reduced mass the stretch of a bond to one of its atoms is too low, by up to about half where that atom is much the lighter. The layer is held still too, so the stretch of a heavy atom's bond to one of its light atoms can be several times too low. The layer's copies are spectators, and whatever the equation names is added to them. Every structure has that same count, which stay whole on the slab but are arranged anew, and its energy is taken against the layer alone, as its own search arranged it, which needn't be the lowest way. What is added can squeeze the spectators into the rest of a small cell, which can cost more than on a wide face at this coverage. Only a metal atom that is added, bare or in a complex, may bond to spectators, and not if one of its ligands is their like. Any other bond to one counts as another species, and so as another step. Whether such a layer would form, or last at a process's temperature, isn't tested here. Each reactant and product is at its lowest found, in a cell of its own with the whole layer. But Rh(EtCp)(cod)* was sought by landing the free molecule, so a lower form may lie behind a barrier. A path may pass through such a form, and the values still count from the given one.", "the_layer_alone_in_rev-vdW-DF2": {"copies_by_their_bonds": {"H to 3 Rh": 16}}, "search": "The learned potential PET-MAD began 32 scans, tried tops in 48 further arrangements of the spectators, and refined the lowest. DFT tried 3 of its lowest paths, and a lower one may exist. Moves between sites, of the spectators too, are taken to be faster than the step.", "known_errors": ["Against 15 barriers of small molecules on Ru, Rh, Ir and NiAl, derived from measurements (three are those of functionals that match molecular beams, one of them RPBE), the mean absolute error was 0.41 eV (46% of the mean size) in rev-vdW-DF2, 0.50 (55%) in r²SCAN+rVV10, 0.35 (39%) in optB88-vdW and 0.16 (18%) in RPBE. On average rev-vdW-DF2 put the 7 from the gas 0.56 eV (77%) too low, the 5 splittings on the surface 0.29 eV (31%) too low and the 3 recombinations 0.28 eV (22%) too high. In rev-vdW-DF2, 29 differences between them of over 0.2 eV (0.87 on average) were 58% off, and 86% had the right sign. So rev-vdW-DF2 missed our pass mark (0.2 eV and 25%, with differences under 50% off and 85% right in sign). RPBE met it. Trends between faces are barely tested. No measured case had a halogen, a precursor or a large ligand, or was on Mo or a silicide.", "In all 26 whole reactions that were checked against tabulated enthalpies (of metal halides, carbonyls and RuO₄), all four methods put the way from the gaseous precursor to the film too far uphill, by a mean 1.6 to 1.9 eV a molecule (47% to 57% of the mean size). Their spread doesn't show this error, and how it's shared among the steps is unknown.", "That check is of clean faces. Among spectators only two values were checked, water's binding among O on Ru and CO's barrier to burning among O on Rh (with 0.44 of a layer, against the measured 0.5), and the mean absolute error was 0.18 eV (20% of the mean size) in rev-vdW-DF2, 0.33 (37%) in r²SCAN+rVV10, 0.18 (21%) in optB88-vdW and 0.27 (30%) in RPBE. These are too few for a pass.", "A lower arrangement may exist. A fragment that is no step's reactant has seldom had such a start.", "Of 161 random states and tops on covered faces, a search twice as long from another seed found one lower by over 0.1 eV for 29 (18%), by 1.12 eV at most, and only a higher one for 25. It found one for 1 of the 2 that had none.", "In 14 random cases with no spin in the narrower cells, VASP's r²SCAN+rVV10 gave the saddles' heights over their two ends within 0.008 eV of this program's on average (1.0% of their mean size), and 0.04 eV at worst."], "outcome": "The top is a saddle that was converged on DFT's forces, with a negative curvature along its mode. DFT relaxations from its two sides gave the structures before and after it. Those could stop at 0.05 eV/Å, so either may be a shelf and no true minimum. It's the highest point of a path of several stages, not all of which DFT followed. The reactants are still whole on both sides of this saddle, so it only changes how they're bound. A further search went on from there towards the products, and its top lies 0.82 eV lower in rev-vdW-DF2.", "top_above_the_reactants_eV": {"covered": {"rev-vdW-DF2": 1.49, "r²SCAN+rVV10": 1.53, "optB88-vdW": 1.43, "RPBE": 1.88, "range": "0.45 eV, 28% of their mean size (0.10 eV without RPBE)"}, "clean": {"rev-vdW-DF2": 1.54, "r²SCAN+rVV10": 1.59, "optB88-vdW": 1.46, "RPBE": 1.86}}, "top_above_the_free_molecule_eV": {"covered": {"rev-vdW-DF2": 0.09, "r²SCAN+rVV10": -0.28, "optB88-vdW": -0.07, "RPBE": 2.39, "range": "2.67 eV, 377% of their mean size (0.37 eV without RPBE)", "signs": "differ"}, "clean": {"rev-vdW-DF2": -0.02, "r²SCAN+rVV10": -0.37, "optB88-vdW": -0.16, "RPBE": 2.23}}, "rise_of_the_top_from_the_clean_face_eV": {"rev-vdW-DF2": 0.11, "r²SCAN+rVV10": 0.09, "optB88-vdW": 0.1, "RPBE": 0.16, "range": "0.07 eV, 61% of their mean size (0.02 eV without RPBE)", "signs": "agree"}, "rates": {"about": "By transition-state theory, at kT/h over the highest in free energy of the top and the two sides, with no tunnelling, diffusion or count of equivalent paths. Where two fragments meet, a constant is per site, and is to be multiplied by both coverages. The adsorbate's atoms vibrate harmonically on a rigid slab, with imaginary modes and those under 50 cm⁻¹ raised to that, which understates the entropy of what is loosely bound. They leave out the layer's own vibrations and the entropy of its arrangements. The products apart have no energy here, so no rise to them is counted.", "°C": [200, 300, 400], "forward": {"rev-vdW-DF2_zero_point_change_to_the_top_eV": -0.16, "rev-vdW-DF2_prefactor_over_the_top_at_300_°C_per_s": "1.1e+13", "log10_rate_constant_per_s": {"rev-vdW-DF2": [-1.1, 1.4, 3.2], "r²SCAN+rVV10": [-1.6, 1.1, 2.9], "optB88-vdW": [-0.5, 1.9, 3.6], "RPBE": [-5.3, -2.0, 0.3], "range": [4.8, 3.9, 3.3], "range_without_RPBE": [1.1, 0.8, 0.7]}}, "from_the_gas": {"about": "Of an ideal gas that is trapped at every collision, and then either leaves or takes this step, on 15 sites a nm². It assumes a free way to where the path begins, which may be a ready hole in the layer, so the real chance may be orders of magnitude lower.", "collisions_per_site_and_s_at_10_Pa": [4600.0, 4200.0, 3900.0], "log10_chance_per_collision_if_the_way_in_is_free": {"rev-vdW-DF2": [-4.4, -4.3, -4.2], "r²SCAN+rVV10": [-0.6, -1.1, -1.5], "optB88-vdW": [-2.7, -2.9, -3.1], "RPBE": [-28.9, -24.6, -21.5], "range": [28.3, 23.5, 20.0], "range_without_RPBE": [3.8, 3.2, 2.7]}}}, "in_rev-vdW-DF2": {"apart": {"Rh(EtCp)(cod)*": "C to 1 Rh (×2)"}, "along_the_path": {"before": {"eV_against_the_top_on_the_structures_mesh": -1.38, "parting_Rh1–C28_Å": 2.12, "bonded": "no bond to the slab"}, "top": {"eV_against_the_top_on_the_structures_mesh": 0.0, "parting_Rh1–C28_Å": 2.23, "bonded": "C to 1 Rh (×2)"}, "after": {"eV_against_the_top_on_the_structures_mesh": -0.87, "parting_Rh1–C28_Å": 2.24, "bonded": "Rh to 1 Rh; C to 1 Rh (×2)"}}, "at_the_top": {"bonds_to_the_slab_Å": {"C28–Rh(s)": [2.22], "C30–Rh(s)": [2.14]}, "own_bonds_Å": {"C2–C6": 1.54, "Rh1–C9": 2.22, "C6–C9": 1.49, "Rh1–C10": 2.2, "C9–C10": 1.45, "Rh1–C12": 2.23, "C10–C12": 1.43, "Rh1–C14": 2.22, "C12–C14": 1.42, "Rh1–C16": 2.22, "C9–C16": 1.43, "C14–C16": 1.45, "C18–C20": 1.35, "C20–C22": 1.49, "C22–C25": 1.55, "Rh1–C28": 2.23, "C25–C28": 1.52, "Rh1–H29": 2.01, "C28–H29": 1.17, "Rh1–C30": 2.36, "C28–C30": 1.47, "Rh1–H31": 1.92, "C30–H31": 1.18, "C30–C32": 1.53, "C18–C35": 1.5, "C32–C35": 1.54}, "bader_charge_e": 0.35, "bader_charges_e": {"Rh1": 0.43, "C2": 0.03, "C6": 0.06, "C9": -0.05, "C10": -0.09, "C12": -0.07, "C14": -0.08, "C16": -0.08, "C18": -0.05, "C20": -0.04, "C22": 0.05, "C25": 0.05, "C28": -0.24, "C30": -0.17, "C32": 0.04, "C35": 0.04}, "work_function_eV": {"the_layer_alone": 5.46, "with_it": 3.82}, "wavenumbers_cm-1": "179i 36 46 46 63 69 78 82 95 125 135 146 148 177 205 214 222 244 282 296 310 315 326 348 391 402 462 503 536 568 582 601 649 660 674 733 768 778 785 797 806 811 832 834 856 876 879 881 951 957 959 970 990 993 1020 1027 1037 1041 1053 1063 1091 1134 1170 1175 1193 1202 1203 1228 1244 1246 1274 1289 1293 1307 1316 1325 1336 1351 1365 1373 1381 1391 1410 1416 1417 1440 1442 1460 1462 1603 2187 2231 2773 2874 2883 2902 2938 2944 2951 2956 2958 2975 3003 3005 3011 3031 3042 3064 3126 3134 3146", "to_the_nearest_spectators_Å": ["H11–H(l) 2.40", "H8–H(l) 2.53", "H13–H(l) 2.53"], "structure_Å": "Rh1 0.00 0.00 3.30; C2 -1.03 -4.49 3.96; H3 -1.29 -4.51 5.03; H4 -1.96 -4.42 3.37; H5 -0.54 -5.44 3.70; C6 -0.09 -3.31 3.63; H7 0.85 -3.41 4.20; H8 0.17 -3.35 2.56; C9 -0.73 -2.00 3.93; C10 -1.73 -1.35 3.11; H11 -2.12 -1.73 2.17; C12 -2.17 -0.16 3.77; H13 -2.91 0.55 3.38; C14 -1.45 -0.04 4.99; H15 -1.55 0.75 5.72; C16 -0.57 -1.19 5.09; H17 0.11 -1.40 5.92; C18 1.33 1.69 5.12; H19 0.56 1.65 5.89; C20 2.26 0.70 5.12; H21 2.13 -0.11 5.84; C22 3.45 0.62 4.23; H23 4.25 0.05 4.74; H24 3.86 1.62 4.04; C25 3.19 -0.10 2.88; H26 4.06 0.10 2.23; H27 3.18 -1.19 3.03; C28 1.90 0.26 2.16; H29 1.23 -0.66 1.85; C30 1.26 1.57 2.08; H31 0.08 1.52 2.15; C32 1.82 2.78 2.82; H33 1.51 3.70 2.29; H34 2.91 2.77 2.75; C35 1.32 2.93 4.27; H36 0.29 3.31 4.24; H37 1.91 3.72 4.77; Rh(s) 2.12 -0.32 0.02; Rh(s) 0.81 1.97 0.02; H(l) -3.23 -3.46 0.93; H(l) 2.11 -3.40 0.94; H(l) -3.22 1.18 0.95"}}, "notes": ["On the clean face, the reactants are still whole on both sides of the saddle, so it only changes how they're bound.", "In RPBE the reactant lies above the free molecule at this structure, so barriers and rates from that state mean little there."], "doubts": ["The barrier to getting through the layer from the gas has no estimate here, and may be what limits this step."], "run_times": ["a search for a fragment's layers with the learned potential PET-MAD (137 atoms): 1,607 s on 16 vCPUs (AMD EPYC).", "anneals by molecular dynamics, and relaxations with a learned potential, and not DFT (116 atoms): 69 s on one shared H100.", "relaxations with a learned potential, and not DFT (116 atoms): 1 s on one shared H100.", "rev-vdW-DF2 relaxation of a slab in our DFT code, 4 runs (116 atoms): 57 to 90 s each on 16 vCPUs (AMD EPYC).", "rev-vdW-DF2 single point on a slab in our DFT code, with a search for lower electronic states, 3 runs (116 atoms): 74 to 1,194 s each on 16 vCPUs (AMD EPYC).", "a search for a fragment's poses with the learned potential PET-MAD (137 atoms): 1,999 s on 16 vCPUs (Intel Xeon).", "a search for a step's saddles with the learned potential PET-MAD, 3 runs (137 to 153 atoms): 3,421 to 6,809 s each on 16 vCPUs (Intel Xeon).", "a search for a fragment's poses among spectators with the learned potential PET-MAD (153 atoms): 858 s on 16 vCPUs (Intel Xeon).", "rev-vdW-DF2 search for a saddle and its ends in our DFT code, with the learned potential PET-MAD choosing the steps, 2 runs (153 atoms): 2,868 to 6,213 s each on 16 vCPUs (AMD EPYC, Intel Xeon).", "r²SCAN+rVV10 single point on a slab in our DFT code, with a search for lower electronic states, 2 runs (116 to 153 atoms): 533 to 1,327 s each on 16 vCPUs (AMD EPYC, Intel Xeon).", "optB88-vdW single point on a slab in our DFT code, with a search for lower electronic states, 2 runs (116 to 153 atoms): 119 to 222 s each on 16 vCPUs (AMD EPYC).", "RPBE single point on a slab in our DFT code, with a search for lower electronic states, 2 runs (116 to 153 atoms): 121 to 354 s each on 16 vCPUs (AMD EPYC, Intel Xeon).", "rev-vdW-DF2 single point on a slab in our DFT code, with a search for lower electronic states (153 atoms): 525 s on 32 vCPUs (AMD EPYC).", "a run of our DFT code that needed more memory, 7 runs (153 atoms): 1,073 to 6,031 s each on 16 vCPUs (AMD EPYC, Intel Xeon).", "rev-vdW-DF2 force constants of an adsorbate by finite differences in our DFT code, 7 runs (153 atoms): 1,155 to 1,713 s each on 32 vCPUs (AMD EPYC)."]}